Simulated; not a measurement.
{"material": "AlN with Ca on 4.17% of the cation sites and Sn on 4.17% of the cation sites, stress-free", "series": ["AlN with 2 Ca on cation sites and 2 X on cation sites, in a cell of 48 formula units, stress-free: the element X changes", "AlN with 2 X on cation sites and 2 Sn on cation sites, in a cell of 48 formula units, stress-free: the element X changes", "AlN with n Ca on cation sites and n Sn on cation sites, in a cell of 48 formula units, stress-free: the number n changes"], "method": "Plane-wave PAW DFT in our DFT code, with static nuclei, in a neutral periodic cell of 48 formula units, Al44Ca2Sn2N48. Structures were searched with the learned potential PET-MAD, which also proposed the steps, and relaxed on r²SCAN+rVV10's forces at the k-point (¼, ¼, ¼). Values in r²SCAN, PBEsol and LDA are each relaxed again in that functional, on its own lattice, and HSE06's are single points on the r²SCAN+rVV10 structures. Energies, gaps and charges are taken on four k-points that include Γ, after a search for lower electronic states, which also tries spin in the main method, and in the others if the gap is narrow. A gap is between the last filled and the first empty level there, a defect's included. The smooth cutoff is centred at 570 eV, or 510 eV in HSE06. The cell's size and c/a are free, and it keeps its hexagonal or cubic shape. The cations are in one fixed quasi-random arrangement. Coordinations are Hoppe's effective ones, with their weighted bond lengths. The layered structure is the wurtzite's own cell, relaxed with each column's mean buckling held at zero, so it needn't be a minimum. Rock salt and zinc blende have a quasi-random arrangement of their own. Two cells' levels are lined up by the mean electrostatic potential at their N atoms. There is no vibrational, surface or interface energy.", "known_errors": ["The checks against measurements give mean differences, for r²SCAN+rVV10 unless another method is named. Our marks were set beforehand. A value's is in brackets, and changes between compositions or stresses have to be within 50% of their size, with 80% going the right way.", "The lattice constant a, against AlScN and GaScN films: 0.8% off on 13 values (mark 1%); the changes are 31% off; 9 of 9 go the right way. This met our marks.", "The ratio c/a, against AlScN, AlBN, GaScN and ZnMgO films: 0.9% off on 20 values (mark 1.5%); the changes are 33% off; 12 of 12 go the right way. This met our marks.", "The HSE06 gap, against AlScN, AlBN, AlYN and ZnMgO films: 12% off on 13 values (mark 10%); the changes are 39% off; 7 of 8 go the right way. This missed our marks.", "The dopant's share past which rock salt is lower than wurtzite, against where it first appears in films: 33% off on 4 values (mark 25%). This missed our marks. It's 49% against 35 to 40% in AlScN, 37% against 58% in ZnMgO, and 19% against 30% in AlCrN.", "Other dopants weren't checked, nor the effects of vacancies or strain.", "VASP's r²SCAN+rVV10 differs by 1% on 7 energies (of 339 meV per formula unit on average).", "In undoped crystals, on 33 energies (of 350 meV per formula unit on average), the differences from the RPA are 3% for r²SCAN+rVV10, 5% for r²SCAN, 9% for PBEsol, 6% for LDA and 4% for HSE06.", "A doped cell's stress-free phases are searched twice, the second time harder. So a lower form may remain.", "Another quasi-random arrangement of the dopants changed 36 energies between phases by 5% on average, and 27 meV per formula unit at most."], "energy_over_the_wurtzite_phase_meV_per_formula_unit": {"layered hexagonal (held flat)": {"r²SCAN+rVV10": 232.8, "r²SCAN": 242.8, "PBEsol": 197.2, "LDA": 194.7, "HSE06": 231.9, "methods_agree_on_the_sign": "yes"}, "rock salt": {"r²SCAN+rVV10": 340.7, "r²SCAN": 383.2, "PBEsol": 249.9, "LDA": 237.4, "HSE06": 338.3, "methods_agree_on_the_sign": "yes"}, "zinc blende": {"r²SCAN+rVV10": 61.0, "r²SCAN": 61.2, "PBEsol": 56.3, "LDA": 57.1, "HSE06": 65.0, "methods_agree_on_the_sign": "yes"}}, "lowest_of_these": {"r²SCAN+rVV10": "wurtzite", "r²SCAN": "wurtzite", "PBEsol": "wurtzite", "LDA": "wurtzite", "HSE06": "wurtzite"}, "changes": {"from": "AlN, stress-free", "the layered hexagonal (held flat) phase's energy over the wurtzite phase's, in meV per formula unit": {"r²SCAN+rVV10": 15.4, "r²SCAN": 15.4, "PBEsol": 12.5, "LDA": 13.5, "HSE06": 16.0, "methods_agree_on_the_sign": "yes"}, "the rock salt phase's energy over the wurtzite phase's, in meV per formula unit": {"r²SCAN+rVV10": 39.8, "r²SCAN": 41.0, "PBEsol": 41.2, "LDA": 43.4, "HSE06": 47.9, "methods_agree_on_the_sign": "yes"}, "the zinc blende phase's energy over the wurtzite phase's, in meV per formula unit": {"r²SCAN+rVV10": 13.1, "r²SCAN": 12.9, "PBEsol": 11.8, "LDA": 12.0, "HSE06": 12.7, "methods_agree_on_the_sign": "yes"}, "the wurtzite phase's gap, in eV": {"r²SCAN+rVV10": -1.37, "r²SCAN": -1.38, "PBEsol": -1.2, "LDA": -1.32, "HSE06": -1.25, "methods_agree_on_the_sign": "yes"}, "the wurtzite phase's last filled and first empty levels, in eV": {"HSE06": [0.49, -0.76]}}, "phases": {"wurtzite": {"search": "PET-MAD relaxed 51 starts, of which 51 kept this phase, and r²SCAN+rVV10 refined 2.", "r²SCAN+rVV10": {"a_A": 3.147, "c_A": 5.029, "c_over_a": 1.598, "mean_u": 0.3824, "least_and_most_buckling_of_a_column_A": [0.4, 0.66], "volume_per_cation_site_A3": 21.57, "by_element": {"Al": {"coordination": 4.0, "bond_A": 1.896, "bader_charge_e": 2.5}, "Ca": {"coordination": 4.0, "bond_A": 2.223, "bader_charge_e": 1.42}, "Sn": {"coordination": 4.0, "bond_A": 2.043, "bader_charge_e": 2.04}, "N": {"coordination": 3.9, "bond_A": 1.902, "bader_charge_e": -2.43}}}, "r²SCAN": {"a_A": 3.151, "c_A": 5.037}, "PBEsol": {"a_A": 3.155, "c_A": 5.038}, "LDA": {"a_A": 3.13, "c_A": 4.998}, "gap_eV": {"r²SCAN+rVV10": 3.52, "r²SCAN": 3.52, "PBEsol": 2.91, "LDA": 3.1, "HSE06": 4.38}}, "layered hexagonal (held flat)": {"r²SCAN+rVV10": {"a_A": 3.333, "c_A": 4.214, "c_over_a": 1.264, "mean_u": 0.5, "least_and_most_buckling_of_a_column_A": [0.0, 0.0], "volume_per_cation_site_A3": 20.27, "by_element": {"Al": {"coordination": 4.6, "bond_A": 1.952, "bader_charge_e": 2.52}, "Ca": {"coordination": 5.0, "bond_A": 2.212, "bader_charge_e": 1.38}, "Sn": {"coordination": 4.9, "bond_A": 2.082, "bader_charge_e": 2.17}, "N": {"coordination": 4.5, "bond_A": 1.961, "bader_charge_e": -2.46}}}, "r²SCAN": {"a_A": 3.336, "c_A": 4.221}, "PBEsol": {"a_A": 3.344, "c_A": 4.218}, "LDA": {"a_A": 3.319, "c_A": 4.177}, "gap_eV": {"r²SCAN+rVV10": 3.05, "r²SCAN": 3.06, "PBEsol": 2.47, "LDA": 2.65, "HSE06": 3.84}, "last_filled_and_first_empty_levels'_shifts_from_the_wurtzite_phase_eV": {"HSE06": [0.79, 0.25]}}, "rock salt": {"search": "PET-MAD relaxed 51 starts, of which 51 kept this phase, and r²SCAN+rVV10 refined 2.", "r²SCAN+rVV10": {"a_A": 4.103, "volume_per_cation_site_A3": 17.26, "by_element": {"Al": {"coordination": 5.9, "bond_A": 2.034, "bader_charge_e": 2.54}, "Sn": {"coordination": 6.0, "bond_A": 2.123, "bader_charge_e": 2.28}, "Ca": {"coordination": 6.0, "bond_A": 2.227, "bader_charge_e": 1.37}, "N": {"coordination": 5.8, "bond_A": 2.042, "bader_charge_e": -2.48}}}, "r²SCAN": {"a_A": 4.108}, "PBEsol": {"a_A": 4.112}, "LDA": {"a_A": 4.078}, "gap_eV": {"r²SCAN+rVV10": 4.02, "r²SCAN": 4.0, "PBEsol": 3.23, "LDA": 3.34, "HSE06": 4.74}, "last_filled_and_first_empty_levels'_shifts_from_the_wurtzite_phase_eV": {"HSE06": [0.49, 0.84]}}, "zinc blende": {"search": "PET-MAD relaxed 51 starts, of which 51 kept this phase, and r²SCAN+rVV10 refined 2.", "r²SCAN+rVV10": {"a_A": 4.423, "volume_per_cation_site_A3": 21.63, "by_element": {"Al": {"coordination": 4.0, "bond_A": 1.897, "bader_charge_e": 2.49}, "Sn": {"coordination": 4.0, "bond_A": 2.049, "bader_charge_e": 1.98}, "Ca": {"coordination": 4.0, "bond_A": 2.21, "bader_charge_e": 1.4}, "N": {"coordination": 3.9, "bond_A": 1.904, "bader_charge_e": -2.42}}}, "r²SCAN": {"a_A": 4.429}, "PBEsol": {"a_A": 4.433}, "LDA": {"a_A": 4.398}, "gap_eV": {"r²SCAN+rVV10": 2.52, "r²SCAN": 2.54, "PBEsol": 1.96, "LDA": 2.01, "HSE06": 3.23}, "last_filled_and_first_empty_levels'_shifts_from_the_wurtzite_phase_eV": {"HSE06": [0.6, -0.55]}}}, "r²SCAN+rVV10_structure_of_the_wurtzite_phase": {"cell_A": [[9.441, 0.0, 0.0], [0.0, 10.901, 0.0], [0.0, 0.0, 10.058]], "fractional_positions": {"Al": "0.9987 0.0020 0.0002; 0.1652 0.2505 0.9985; 0.0006 0.1669 0.2492; 0.1611 0.4152 0.2456; 0.9977 0.9988 0.4992; 0.1631 0.2516 0.4992; 0.9997 0.1670 0.7486; 0.1608 0.4167 0.7539; 0.9984 0.5003 0.9993; 0.1642 0.7497 0.0003; 0.0039 0.6661 0.2517; 0.1619 0.9166 0.2473; 0.9926 0.4997 0.5034; 0.1588 0.7535 0.5009; 0.0006 0.6654 0.7498; 0.1624 0.9166 0.7572; 0.3322 0.0001 0.9968; 0.5010 0.2478 0.0058; 0.3305 0.1713 0.2463; 0.5013 0.4111 0.2407; 0.5026 0.2449 0.4947; 0.3327 0.1606 0.7544; 0.3318 0.5010 0.0069; 0.4985 0.7505 0.9938; 0.3279 0.6714 0.2473; 0.5018 0.9206 0.2469; 0.5047 0.7540 0.5061; 0.3275 0.6728 0.7527; 0.5003 0.9169 0.7564; 0.6685 0.0005 0.9992; 0.8330 0.2488 0.9979; 0.6694 0.1641 0.2494; 0.8381 0.4115 0.2506; 0.6713 0.9965 0.4993; 0.8332 0.2471 0.4999; 0.6659 0.1592 0.7464; 0.8366 0.4163 0.7504; 0.6690 0.4982 0.0008; 0.8369 0.7526 0.9944; 0.8369 0.9223 0.2514; 0.6781 0.4984 0.5049; 0.8379 0.7534 0.5058; 0.6721 0.6687 0.7507; 0.8360 0.9180 0.7503", "Ca": "0.3347 0.0044 0.4981; 0.5014 0.4098 0.7520", "Sn": "0.3309 0.5002 0.4944; 0.6674 0.6701 0.2509", "N": "0.9990 0.0036 0.1881; 0.1627 0.2517 0.1860; 0.9996 0.1656 0.4402; 0.1488 0.4152 0.4344; 0.0003 0.0017 0.6907; 0.1673 0.2507 0.6914; 0.9997 0.1673 0.9384; 0.1660 0.4180 0.9438; 0.9976 0.5015 0.1890; 0.1644 0.7492 0.1883; 0.9968 0.6630 0.4419; 0.1423 0.9064 0.4301; 0.9997 0.4989 0.6920; 0.1624 0.7535 0.6913; 0.9999 0.6656 0.9395; 0.1620 0.9152 0.9474; 0.3316 0.0014 0.1934; 0.5034 0.2447 0.1929; 0.3298 0.1978 0.4269; 0.5165 0.4152 0.4383; 0.3298 0.9938 0.7219; 0.4979 0.2191 0.6771; 0.3333 0.1696 0.9453; 0.4990 0.4170 0.9743; 0.3306 0.5019 0.2010; 0.4892 0.7545 0.1826; 0.3340 0.6815 0.4367; 0.5261 0.9041 0.4290; 0.3090 0.5130 0.6938; 0.5000 0.7492 0.6955; 0.3313 0.6668 0.9424; 0.5030 0.9164 0.9457; 0.6701 0.9997 0.1875; 0.8342 0.2485 0.1887; 0.6704 0.1627 0.4378; 0.8351 0.4125 0.4389; 0.6690 0.9935 0.6906; 0.8317 0.2491 0.6902; 0.6662 0.1665 0.9384; 0.8337 0.4154 0.9407; 0.6724 0.4919 0.1908; 0.8459 0.7572 0.1860; 0.6705 0.6653 0.4539; 0.8348 0.9157 0.4404; 0.6909 0.5114 0.6864; 0.8375 0.7534 0.6939; 0.6684 0.6666 0.9444; 0.8343 0.9181 0.9396"}}, "run_times": ["one phase's search with PET-MAD, and its r²SCAN+rVV10 relaxations in our DFT code, 6 runs (96 atoms): 102 to 231 s each on 8 vCPUs (AMD EPYC 9755, Intel Xeon, Intel Xeon 6975P-C).", "one route's r²SCAN+rVV10 relaxations and elastic bands in our DFT code, with starts and steps from PET-MAD (96 atoms): 647 s on 8 vCPUs (AMD EPYC 9755).", "r²SCAN+rVV10 single points in our DFT code, with a search for lower electronic states and Bader charges (96 atoms): 490 s on 8 vCPUs (AMD EPYC 9755).", "the phases, bands and saddle relaxed again in r²SCAN, in our DFT code, with steps from PET-MAD (96 atoms): 509 s on 8 vCPUs (AMD EPYC 9755).", "r²SCAN single points in our DFT code, with a search for lower electronic states (96 atoms): 112 s on 8 vCPUs (AMD EPYC 9755).", "the phases, bands and saddle relaxed again in PBEsol, in our DFT code, with steps from PET-MAD (96 atoms): 337 s on 8 vCPUs (AMD EPYC 9755).", "PBEsol single points in our DFT code, with a search for lower electronic states (96 atoms): 79 s on 8 vCPUs (AMD EPYC 9755).", "the phases, bands and saddle relaxed again in LDA, in our DFT code, with steps from PET-MAD (96 atoms): 458 s on 8 vCPUs (AMD EPYC 9755).", "LDA single points in our DFT code, with a search for lower electronic states (96 atoms): 84 s on 8 vCPUs (AMD EPYC 9755).", "HSE06 single points in our DFT code, with a search for lower electronic states (96 atoms): 31 s on one H100."]}